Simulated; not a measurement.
{"formula": "CoPt4Cu", "space_group": "P4/mmm", "property": "plasma frequency and Fermi velocity", "method": {"name": "r²SCAN", "program": "The DFT code and BoltzTraP2 26.3.1", "known_error": "In our tests on 28 metals, its plasma frequencies missed the measured ones by 13% in the median and were mostly too high, most of all in the magnets Fe and FeSn, at 1.7 and 2.6 times the measured."}, "notes": ["BoltzTraP2 interpolated the bands from 819 irreducible k-points. The sums over the Fermi surface are at 300 K, without spin–orbit coupling. The plasma frequency is Drude's, unscreened. All electrons are taken to have one mean free path λ, which isn't calculated. Correlations that make electrons heavier are left out.", "These are the figures of the magnetic order that is given, and can change much with that order.", "The remaining notes are on the crystal's structure and ground state.", "r²SCAN puts the magnetic metals Cr, Fe and Co too low in energy beside many of their compounds, so one that has been made can seem unstable, most of all where that element is among its competing phases.", "r²SCAN can give a metal moments that are too large, or that the real one lacks, and can choose the wrong order."], "values": {"plasma_frequency_eV": 6.15, "rms_fermi_velocity_1e5_m_per_s": 5.27, "resistivity_times_mean_free_path_1e-16_ohm_m2": 7.41, "lowest_plasma_frequency_eV": 3.63, "highest_plasma_frequency_eV": 7.09, "resistivity_times_mean_free_path_along_best_axis_1e-16_ohm_m2": 5.59, "resistivity_times_mean_free_path_along_worst_axis_1e-16_ohm_m2": 21.4}, "structure": {"cell": {"a": 2.725, "c": 11.326}, "sites": [["Co", "1a", 0, 0, 0], ["Pt", "2g", 0, 0, 0.3406], ["Pt", "2h", 0.5, 0.5, 0.1574], ["Cu", "1d", 0.5, 0.5, 0.5]], "relaxed_in": "r²SCAN", "starting_structure": "a calculated one from the Alexandria database"}, "ground_state": {"method": "r²SCAN", "program": "dft", "energy_above_hull_meV_per_atom": 23, "magnetic_order": "antiferromagnetic"}, "notes_on_the_results": {"notes": ["The plasma frequency is 7.09 eV in the ab plane and 3.63 along c, with a root mean square of 6.15. On their own k-mesh, these sums have 0.73 states per eV and atom at the Fermi level.", "The resistivity times λ is 5.59 × 10⁻¹⁶ Ω m² in the ab plane and 21.4 along c, with a harmonic mean of 7.41."]}, "run_times": {"this_property": ["r²SCAN single point with band energies, 9 runs (12 atoms, 648 k-points, spin-polarised): from 31 s (bands at 72 k-points) to 67 s (bands at 273 k-points) on 16 vCPUs (AMD EPYC), summing to 7.7 min.", "BoltzTraP2, band interpolation and Boltzmann transport, 4 runs (12 atoms, 42 bands): from 18 s (135 irreducible k-points) to 30 s (819 irreducible k-points) on 4 vCPUs (AMD EPYC), summing to 91 s.", "Together these used 2.1 vCPU-hours."]}}